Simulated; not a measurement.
{"formula": "Ni3Ir", "space_group": "Pnma", "property": "relaxed structure and formation energy", "method": {"name": "r²SCAN", "program": "dft", "known_error": "On magnetic metals in our tests, it missed measured formation enthalpies by 0.08 eV per atom and volumes by 2% on average. Its competing phases and elements may have used one too. Put on one zero, their energies agreed within 0.13 meV per atom in nine of ten, but about one magnetic run in fifty ended in another state."}, "notes": ["A learned potential took the relaxation's first steps, and DFT finished it. No distortion of lower symmetry was looked for, except any that an order of spins or orbitals brings, so the crystal may be unstable against one.", "The values with spin–orbit coupling rest on a further run, with no atom moved and the spins started along c. All the others leave it out.", "The hull is built from a list of measured and predicted phases of these elements, in the same method. Most of those were relaxed by a learned potential and then loosely by DFT, which in a few left the potential's cell as it was.", "In our tests the cohesive energies of 22 transition metals missed by 0.4 eV per atom on average, and a compound carries its elements' errors in proportion.", "The states at the Fermi level are averaged over about 0.1 eV.", "A label such as Ni1 counts that element's sites, in the structure's order.", "The formation energy is relative to ferromagnetic fcc Ni and fcc Ir.", "r²SCAN can give a metal moments that are too large, or that the real one lacks, and can choose the wrong order."], "caution": "Some of these results are doubtful; see the notes after them.", "values": {"formation_energy_eV_per_atom": 0.004, "energy_above_hull_meV_per_atom": 15, "cohesive_energy_eV_per_atom": 5.27, "band_gap_eV": 0.0, "states_at_fermi_level_per_eV_per_atom": 0.96, "unenhanced_sommerfeld_coefficient_mJ_per_K2_per_mol_of_atoms": 2.26, "density_g_per_cm3": 13.09, "volume_Å3_per_atom": 11.68, "magnetic_order": "ferromagnetic", "kind_of_order_is_decided_in_this_method": true, "net_moment_μB_per_formula_unit": 2.67, "formation_energy_with_spin_orbit_eV_per_atom": -0.002, "band_gap_with_spin_orbit_eV": 0.0, "states_at_fermi_level_with_spin_orbit_per_eV_per_atom": 1.02, "dimensions_of_bonding": 3, "is_polar": false, "nearest_neighbours_Å": {"Ni–Ir": 2.5, "Ni–Ni": 2.52}, "neighbours": {"Ni1": "4 Ir at 2.50 to 2.58 Å and 8 Ni at 2.52 to 2.57 Å [anticuboctahedron]", "Ni2": "9 Ni at 2.52 to 2.57 Å and 3 Ir (1 at 2.52, 1 at 2.55 and 1 at 2.57 Å) [cuboctahedron]", "Ir": "10 Ni at 2.50 to 2.58 Å and 2 Ir at 2.57 Å [anticuboctahedron]"}, "lowest_mixture_of_other_formulas": [{"formula": "NiIr", "space_group": "I4_1/amd", "share_of_atoms": 0.5, "formation_energy_eV_per_atom": -0.021, "structure_is_from": "Alexandria"}, {"formula": "Ni", "share_of_atoms": 0.5}], "energy_above_that_mixture_meV_per_atom": 15}, "structure": {"cell": {"a": 4.449, "b": 8.299, "c": 5.061}, "sites": [["Ni", "4c", 0.082, 0.25, 0.1303], ["Ni", "8d", 0.252, 0.5021, 0.8771], ["Ir", "4c", 0.078, 0.25, 0.6234]], "relaxed_in": "r²SCAN", "before_relaxation": {"source": "a calculated one from the Alexandria database", "space_group": "Pnma", "cell": {"a": 4.483, "b": 8.342, "c": 5.116}, "sites": [["Ni", "4c", 0.0813, 0.25, 0.1303], ["Ni", "8d", 0.2496, 0.5018, 0.8766], ["Ir", "4c", 0.078, 0.25, 0.6239]]}}, "notes_on_the_results": {"notes": ["Learned potentials relaxed some other structures of this formula and put them higher, and DFT didn't calculate them, so one may still be lower. The nearest are in space groups Pm-3m and P6_3/mmc, and are estimated to lie about 40 and 40 meV per atom higher.", "The relaxed crystal is itself among the listed phases, one from Alexandria."]}, "run_times": {"relaxation_and_ground_state": ["The learned potential PET-OMat, first guess at the structure, which DFT may not use (16 atoms): 15 s on 4 vCPUs (AMD EPYC).", "r²SCAN single point, 2 runs (16 atoms): 20 s (252 k-points, light settings) and 25 s (48 k-points, spin-polarised) on 4 vCPUs (AMD EPYC).", "r²SCAN single point, 7 runs (16 atoms): from 14 s (448 k-points) to 69 s (448 k-points, spin-polarised) on 16 vCPUs (AMD EPYC), summing to 4.3 min.", "r²SCAN relaxation, 3 runs (16 atoms, 216 k-points): from 15 s (5 steps) to 50 s (spin-polarised, 6 steps) on 16 vCPUs (AMD EPYC), summing to 95 s.", "r²SCAN single point, 11 runs (16 atoms, 252 k-points, spin-polarised, light settings): 45 s to 2.5 min each on 16 vCPUs (AMD EPYC), summing to 15 min.", "r²SCAN relaxation, 2 runs (16 atoms, 216 k-points, spin-polarised): 26 min (8 steps) and 29 min (9 steps) on 16 vCPUs (AMD EPYC).", "r²SCAN single point with band energies (16 atoms, 448 k-points, bands at 228 k-points, spin-polarised): 77 s on 16 vCPUs (AMD EPYC).", "r²SCAN single point with density of states (16 atoms, 108 k-points, 864-point k-mesh for the density of states, spin-polarised): 30 s on 16 vCPUs (AMD EPYC).", "r²SCAN+SOC single point with density of states (16 atoms, 108 k-points, 864-point k-mesh for the density of states): 9.3 min on 16 vCPUs (AMD EPYC).", "Together these used 23 vCPU-hours."]}}